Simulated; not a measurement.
{"formula": "Pd3Ag3Au2", "space_group": "Immm", "property": "Mössbauer parameters", "of": {"nucleus": "197Au"}, "method": {"name": "r²SCAN", "program": "dft", "known_error": "Those of linear gold(I) were 11 to 38% too small, and those of square-planar gold(III) up to 1.9 mm/s off, most of all where the measured one is near zero."}, "notes": ["Spin–orbit coupling is left out, which can move the gradients at and beside Au. In our tests it moved some heavy elements' by next to nothing, and Bi's in Bi₂Se₃ by over half."], "caution": "The crystal's structure or ground state is in some doubt; see the notes after the results.", "values": {"sites": {"Au": {"isomer_shift_mm_per_s": null, "quadrupole_splitting_mm_per_s": 0.17, "Vzz_1e21_V_per_m2": 1.59, "asymmetry": 0.21, "Vzz_axis": "along c"}}}, "structure": {"cell": {"a": 3.986, "b": 4.088, "c": 16.072}, "sites": [["Pd", "2a", 0, 0, 0], ["Pd", "4j", 0.5, 0, 0.3755], ["Ag", "2c", 0.5, 0.5, 0], ["Ag", "4j", 0.5, 0, 0.1223], ["Au", "4i", 0, 0, 0.2501]], "relaxed_in": "r²SCAN", "starting_structure": "a calculated one from the Alexandria database"}, "ground_state": {"method": "r²SCAN", "program": "dft", "energy_above_hull_meV_per_atom": 16, "magnetic_order": "none"}, "notes_on_the_results": {"notes": ["The parameters are for atoms at rest. Velocities are for the γ ray of 77.3 keV. The splitting has the sign of eQVzz, for the ground level's tabulated quadrupole moment Q of +547 mb (Stone, IAEA, INDC(NDS)-0833, 2021).", "At Au the isomer shift comes out as +0.44 mm/s.", "At Au, a coarser mesh of k-points changes the quadrupole splitting by 0.01 mm/s.", "By Löwdin's projections in the DFT code, Au's d orbitals hold 9.77 electrons, and dxy + dx²−y² − (dxz + dyz)/2 − dz² is −0.01, with z along the axis of Vzz. These counts move charge from anions to cations, so they compare only between sites with like neighbours, and to about 0.03 electron. A positive imbalance makes Vzz more positive, but uneven p orbitals, which aren't counted, often outweigh it.", "The isomer shift is against a source in Pt, from the density at the nucleus by a straight line that is fitted to the measured shifts of 12 sites. It misses those by nearly a fifth of their range, so the shift isn't given as a value.", "The remaining notes are on the crystal's structure and ground state.", "The crystal lies 16 meV per atom above another structure of this formula, one from Alexandria in space group Pmmm."]}, "run_times": {"this_property": ["r²SCAN single point with electric field gradients (8 atoms, 3,087 k-points): 77 s on 4 vCPUs (Intel Xeon).", "r²SCAN single point with electric field gradients on a coarser k-mesh as a check (8 atoms, 1,600 k-points): 43 s on 4 vCPUs (Intel Xeon).", "r²SCAN single point (8 atoms, 720 k-points): 51 s on 4 vCPUs (Intel Xeon).", "Together these used 11 vCPU-minutes."]}}